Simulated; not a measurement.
{"series": "Hf0.5Zr0.5O2 with 1 X on cation sites and 1 anion vacancy, in a cell of 32 formula units, as a (111) film at 0% strain", "what_changes": "the element X", "about": "These values are gathered from the members' own records, and the series may have further members that aren't given here. A pair of members is compared in the methods that have both. The methods disagree on it if two put it in opposite orders, each by more than any stated margin, and it's otherwise too close to tell if one is within that margin. Signs are counted likewise. A percentage is null where the mean size is within the margin. Agreement between methods doesn't show that they're right.", "quantities": [{"quantity": "the monoclinic (P2₁/c) phase's energy over that of the polar phase in the film's named orientation, in meV per formula unit", "methods_and_checks": ["DFT, from structures that the learned potential PET-MAD proposed. Each semilocal functional has its own relaxations, and any other method is a single point on those of r²SCAN+rVV10. A film is a bulk cell, strained from its own composition's stress-free polar phase. This phase takes its lowest orientation on that plane in r²SCAN+rVV10, while the polar one that it's set against isn't turned. The other methods mostly keep that orientation, which needn't be their lowest. The nearest checks against measurements follow, for r²SCAN+rVV10. The tetragonal phase's energy over the monoclinic's at 0 K, against the heats of that change in hot HfO2 and ZrO2: 28% too high on 2 values (mark 30%); the change is 98% off. This missed our marks. Whether the dopants with which one lab found a high remanent polarisation (Y, La, Sr, Ba, Nd, Sm and Er) favour polar over monoclinic HfO2, at 6.25%, more than those with a low one (Al, Ga, In, Mg, Co and Ni): 42 of 42 pairs go the right way. This met our marks. The order within either group wasn't tested. Which way HfO2's phases move with more Y, Sr, Ba, Mg or Ce, against experiment: 5 of 6 go the right way. This met our marks. The wrong one is Mg's."], "members": [{"member": "Sr", "note": "Its own record lists a doubt. The cell that is listed as the monoclinic phase is strongly distorted, and lies 33% of the way to the polar phase. In LDA, the monoclinic phase relaxed to a structure nearer to the polar phase.", "r²SCAN": 32.9, "PBEsol": 42.6, "HSE06": 21.1}, {"member": "Mg", "note": "Its own record lists a doubt. The cell that is listed as the monoclinic phase is strongly distorted, and lies 35% of the way to the tetragonal phase.", "r²SCAN": 28.6, "PBEsol": 37.3, "LDA": 57.9, "HSE06": 15.8}, {"member": "Ca", "note": "Its own record lists a doubt. The cell that is listed as the monoclinic phase is strongly distorted, and lies 38% of the way to the tetragonal phase. In LDA, the monoclinic phase relaxed to a structure nearer to the polar phase.", "r²SCAN": 30.5, "PBEsol": 40.0, "HSE06": 19.0}, {"member": "Ba", "r²SCAN+rVV10": 59.7, "r²SCAN": 50.0, "PBEsol": 54.5, "LDA": 59.0, "HSE06": 35.3}, {"member": "Be", "note": "A cell that was begun as the Pbcn phase ended nearest to the monoclinic one, 2.5 meV per formula unit lower in r²SCAN+rVV10, and isn't counted. Its own record lists a doubt. The cell that is listed as the monoclinic phase is strongly distorted, and lies 35% of the way to the tetragonal phase.", "r²SCAN": 20.8, "PBEsol": 29.6, "LDA": 47.5, "HSE06": 10.7}, {"member": "Zn", "note": "Its own record lists a doubt. The cell that is listed as the monoclinic phase is strongly distorted, and lies 34% of the way to the tetragonal phase.", "r²SCAN": 27.0, "PBEsol": 35.7, "LDA": 56.2, "HSE06": 14.0}]}, {"quantity": "the tetragonal (P4₂/nmc) phase's energy over that of the polar phase in the film's named orientation, in meV per formula unit", "methods_and_checks": ["DFT, from structures that the learned potential PET-MAD proposed. Each semilocal functional has its own relaxations, and any other method is a single point on those of r²SCAN+rVV10. A film is a bulk cell, strained from its own composition's stress-free polar phase. This phase takes its lowest orientation on that plane in r²SCAN+rVV10, while the polar one that it's set against isn't turned. The other methods mostly keep that orientation, which needn't be their lowest. The nearest checks against measurements follow, for r²SCAN+rVV10. The tetragonal phase's energy over the monoclinic's at 0 K, against the heats of that change in hot HfO2 and ZrO2: 28% too high on 2 values (mark 30%); the change is 98% off. This missed our marks. Whether the dopants with which one lab found a high remanent polarisation (Y, La, Sr, Ba, Nd, Sm and Er) favour polar over monoclinic HfO2, at 6.25%, more than those with a low one (Al, Ga, In, Mg, Co and Ni): 42 of 42 pairs go the right way. This met our marks. The order within either group wasn't tested. Which way HfO2's phases move with more Y, Sr, Ba, Mg or Ce, against experiment: 5 of 6 go the right way. This met our marks. The wrong one is Mg's."], "members": [{"member": "Sr", "note": "Its own record lists a doubt. Of the Hf and Zr that could have eight bonds in the tetragonal cell, fewer keep them in r²SCAN (48%) than in r²SCAN+rVV10 (85%). So that cell has distorted there, and part of the difference between the functionals is one of structure.", "r²SCAN+rVV10": 39.0, "PBEsol": 36.2, "LDA": 25.8, "HSE06": 38.8}, {"member": "Mg", "r²SCAN+rVV10": 38.2, "r²SCAN": 41.2, "PBEsol": 35.9, "LDA": 24.3, "HSE06": 39.8}, {"member": "Ca", "r²SCAN+rVV10": 36.6, "r²SCAN": 40.2, "PBEsol": 34.8, "LDA": 22.1, "HSE06": 38.6}, {"member": "Ba", "note": "Its own record lists a doubt. The cell that is listed as tetragonal is so only on average. It has distorted with the cell's own period, and only 52% of the Hf and Zr that could have eight bonds keep them. An undistorted tetragonal phase would lie higher.", "r²SCAN": 43.0, "PBEsol": 36.4, "LDA": 27.5, "HSE06": 39.7}, {"member": "Be", "r²SCAN+rVV10": 21.1, "r²SCAN": 24.4, "PBEsol": 17.4, "LDA": 6.8, "HSE06": 23.9}, {"member": "Zn", "r²SCAN+rVV10": 34.3, "r²SCAN": 36.3, "PBEsol": 32.0, "LDA": 21.0, "HSE06": 34.9}]}, {"quantity": "the best-oriented polar phase's energy over that of the polar phase in the film's named orientation, in meV per formula unit", "methods_and_checks": ["DFT, from structures that the learned potential PET-MAD proposed. Each semilocal functional has its own relaxations, and any other method is a single point on those of r²SCAN+rVV10. A film is a bulk cell, strained from its own composition's stress-free polar phase. This phase takes its lowest orientation on that plane in r²SCAN+rVV10, while the polar one that it's set against isn't turned. The other methods mostly keep that orientation, which needn't be their lowest. The nearest checks against measurements follow, for r²SCAN+rVV10. The tetragonal phase's energy over the monoclinic's at 0 K, against the heats of that change in hot HfO2 and ZrO2: 28% too high on 2 values (mark 30%); the change is 98% off. This missed our marks. Whether the dopants with which one lab found a high remanent polarisation (Y, La, Sr, Ba, Nd, Sm and Er) favour polar over monoclinic HfO2, at 6.25%, more than those with a low one (Al, Ga, In, Mg, Co and Ni): 42 of 42 pairs go the right way. This met our marks. The order within either group wasn't tested. Which way HfO2's phases move with more Y, Sr, Ba, Mg or Ce, against experiment: 5 of 6 go the right way. This met our marks. The wrong one is Mg's."], "members": [{"member": "Sr", "r²SCAN+rVV10": 0.0, "r²SCAN": 0.0, "PBEsol": 0.0, "LDA": 0.0, "HSE06": 0.0}, {"member": "Mg", "r²SCAN+rVV10": 0.0, "r²SCAN": 0.0, "PBEsol": 0.0, "LDA": 0.0, "HSE06": 0.0}, {"member": "Ca", "r²SCAN+rVV10": 0.0, "r²SCAN": 0.0, "PBEsol": 0.0, "LDA": 0.0, "HSE06": 0.0}, {"member": "Ba", "r²SCAN+rVV10": 0.0, "r²SCAN": 0.0, "PBEsol": 0.0, "LDA": 0.0, "HSE06": 0.0}, {"member": "Be", "r²SCAN+rVV10": 0.0, "r²SCAN": 0.0, "PBEsol": 0.0, "LDA": 0.0, "HSE06": 0.0}, {"member": "Zn", "r²SCAN+rVV10": 0.0, "r²SCAN": 0.0, "PBEsol": 0.0, "LDA": 0.0, "HSE06": 0.0}], "agreement": {"margin": 2.0, "all methods": {"on_each_member's_sign": {"agree": 0, "disagree": 0, "too_close_to_tell": 6}, "on_each_pair's_order": {"agree": 0, "disagree": 0, "too_close_to_tell": 15}}, "r²SCAN against r²SCAN+rVV10": {"on_each_member's_sign": {"agree": 0, "disagree": 0, "too_close_to_tell": 6}, "on_each_pair's_order": {"agree": 0, "disagree": 0, "too_close_to_tell": 15}, "mean_difference": 0.0, "mean_absolute_difference_as_percent_of_the_mean_size": null, "mean_absolute_difference_in_changes_between_members_as_percent_of_their_mean_size": null}, "PBEsol against r²SCAN+rVV10": {"on_each_member's_sign": {"agree": 0, "disagree": 0, "too_close_to_tell": 6}, "on_each_pair's_order": {"agree": 0, "disagree": 0, "too_close_to_tell": 15}, "mean_difference": 0.0, "mean_absolute_difference_as_percent_of_the_mean_size": null, "mean_absolute_difference_in_changes_between_members_as_percent_of_their_mean_size": null}, "LDA against r²SCAN+rVV10": {"on_each_member's_sign": {"agree": 0, "disagree": 0, "too_close_to_tell": 6}, "on_each_pair's_order": {"agree": 0, "disagree": 0, "too_close_to_tell": 15}, "mean_difference": 0.0, "mean_absolute_difference_as_percent_of_the_mean_size": null, "mean_absolute_difference_in_changes_between_members_as_percent_of_their_mean_size": null}, "HSE06 against r²SCAN+rVV10": {"on_each_member's_sign": {"agree": 0, "disagree": 0, "too_close_to_tell": 6}, "on_each_pair's_order": {"agree": 0, "disagree": 0, "too_close_to_tell": 15}, "mean_difference": 0.0, "mean_absolute_difference_as_percent_of_the_mean_size": null, "mean_absolute_difference_in_changes_between_members_as_percent_of_their_mean_size": null}}}, {"quantity": "the polar phase's gap, in eV", "methods_and_checks": ["DFT, from structures that the learned potential PET-MAD proposed. Each semilocal functional has its own relaxations, and any other method is a single point on those of r²SCAN+rVV10. A film is a bulk cell, strained from its own composition's stress-free polar phase. The gap counts a defect's level. The nearest checks against measurements follow. The HSE06 gap, against a film of Hf0.5Zr0.5O2: 6% too high on 1 value (mark 10%). This met our marks."], "members": [{"member": "Sr", "r²SCAN+rVV10": 4.05, "r²SCAN": 4.09, "PBEsol": 3.59, "LDA": 3.56, "HSE06": 5.16}, {"member": "Mg", "r²SCAN+rVV10": 4.1, "r²SCAN": 4.17, "PBEsol": 3.67, "LDA": 3.65, "HSE06": 5.25}, {"member": "Ca", "r²SCAN+rVV10": 3.96, "r²SCAN": 4.03, "PBEsol": 3.56, "LDA": 3.53, "HSE06": 5.11}, {"member": "Ba", "r²SCAN+rVV10": 4.32, "r²SCAN": 4.32, "PBEsol": 3.79, "LDA": 3.79, "HSE06": 5.4}, {"member": "Be", "r²SCAN+rVV10": 4.25, "r²SCAN": 4.32, "PBEsol": 3.84, "LDA": 3.8, "HSE06": 5.43}, {"member": "Zn", "r²SCAN+rVV10": 3.95, "r²SCAN": 4.02, "PBEsol": 3.55, "LDA": 3.52, "HSE06": 5.14}], "agreement": {"margin": 0.03, "all methods": {"on_each_member's_sign": {"agree": 6, "disagree": 0}, "on_each_pair's_order": {"agree": 11, "disagree": 1, "too_close_to_tell": 3}}, "r²SCAN against r²SCAN+rVV10": {"on_each_member's_sign": {"agree": 6, "disagree": 0}, "on_each_pair's_order": {"agree": 13, "disagree": 0, "too_close_to_tell": 2}, "mean_difference": 0.0533, "mean_absolute_difference_as_percent_of_the_mean_size": 1.3, "mean_absolute_difference_in_changes_between_members_as_percent_of_their_mean_size": 15.9}, "PBEsol against r²SCAN+rVV10": {"on_each_member's_sign": {"agree": 6, "disagree": 0}, "on_each_pair's_order": {"agree": 12, "disagree": 1, "too_close_to_tell": 2}, "mean_difference": -0.438, "mean_absolute_difference_as_percent_of_the_mean_size": 10.7, "mean_absolute_difference_in_changes_between_members_as_percent_of_their_mean_size": 30.7}, "LDA against r²SCAN+rVV10": {"on_each_member's_sign": {"agree": 6, "disagree": 0}, "on_each_pair's_order": {"agree": 12, "disagree": 0, "too_close_to_tell": 3}, "mean_difference": -0.463, "mean_absolute_difference_as_percent_of_the_mean_size": 11.3, "mean_absolute_difference_in_changes_between_members_as_percent_of_their_mean_size": 24.5}, "HSE06 against r²SCAN+rVV10": {"on_each_member's_sign": {"agree": 6, "disagree": 0}, "on_each_pair's_order": {"agree": 12, "disagree": 0, "too_close_to_tell": 3}, "mean_difference": 1.14, "mean_absolute_difference_as_percent_of_the_mean_size": 27.9, "mean_absolute_difference_in_changes_between_members_as_percent_of_their_mean_size": 27.4}}}, {"quantity": "the barrier to uniform reversal by the tetragonal structure, in meV per formula unit", "methods_and_checks": ["DFT, from structures that the learned potential PET-MAD proposed. Each semilocal functional has its own relaxations, and any other method is a single point on those of r²SCAN+rVV10. A film is a bulk cell, strained from its own composition's stress-free polar phase. A barrier is its top over the starting state, so it leaves out the larger climb from any lower structure on the way. Barriers have no measured values. The nearest checks against measurements follow, for r²SCAN+rVV10. The steepest slope of a uniform reversal's energy against its polarisation, on the route where it's least, against the coercive fields along c of (111) HfO2 films with Ce, Y or Zr: 7.7 times as large on 5 values (mark 50%). This missed our marks. Films switch by nuclei and moving walls."], "members": [{"member": "Sr", "r²SCAN+rVV10": 57.8, "r²SCAN": 57.3, "PBEsol": 54.5, "LDA": 51.7, "HSE06": 53.5}, {"member": "Mg", "r²SCAN+rVV10": 49.0, "PBEsol": 46.4, "LDA": 42.9, "HSE06": 46.9}, {"member": "Ca", "r²SCAN+rVV10": 49.5, "r²SCAN": 49.0, "PBEsol": 47.2, "LDA": 44.0, "HSE06": 47.5}, {"member": "Ba", "r²SCAN+rVV10": 69.3, "r²SCAN": 66.7, "PBEsol": 64.7, "LDA": 62.9, "HSE06": 61.3}, {"member": "Be", "r²SCAN+rVV10": 43.6, "r²SCAN": 43.1, "PBEsol": 41.0, "LDA": 38.7, "HSE06": 43.8}, {"member": "Zn", "r²SCAN+rVV10": 47.4, "r²SCAN": 46.3, "PBEsol": 44.9, "LDA": 41.3, "HSE06": 45.0}]}, {"quantity": "the barrier to uniform reversal across the cation planes, in meV per formula unit", "methods_and_checks": ["DFT, from structures that the learned potential PET-MAD proposed. Each semilocal functional has its own relaxations, and any other method is a single point on those of r²SCAN+rVV10. A film is a bulk cell, strained from its own composition's stress-free polar phase. A barrier is its top over the starting state, so it leaves out the larger climb from any lower structure on the way. Barriers have no measured values. The nearest checks against measurements follow, for r²SCAN+rVV10. The steepest slope of a uniform reversal's energy against its polarisation, on the route where it's least, against the coercive fields along c of (111) HfO2 films with Ce, Y or Zr: 7.7 times as large on 5 values (mark 50%). This missed our marks. Films switch by nuclei and moving walls."], "members": [{"member": "Sr", "r²SCAN+rVV10": 147.3, "r²SCAN": 158.1, "PBEsol": 148.9, "LDA": 148.2, "HSE06": 173.8}, {"member": "Mg", "r²SCAN+rVV10": 146.0, "r²SCAN": 156.7, "PBEsol": 147.8, "LDA": 147.0, "HSE06": 172.2}, {"member": "Ca", "r²SCAN+rVV10": 151.6, "r²SCAN": 162.4, "PBEsol": 152.7, "LDA": 153.1, "HSE06": 178.7}, {"member": "Ba", "r²SCAN+rVV10": 143.5, "r²SCAN": 154.3, "PBEsol": 144.9, "LDA": 143.4, "HSE06": 170.1}, {"member": "Be", "r²SCAN+rVV10": 146.0, "r²SCAN": 157.3, "PBEsol": 147.0, "LDA": 145.8, "HSE06": 174.1}, {"member": "Zn", "r²SCAN+rVV10": 144.0, "r²SCAN": 155.2, "PBEsol": 145.7, "LDA": 144.7, "HSE06": 171.4}], "agreement": {"margin": 2.0, "all methods": {"on_each_member's_sign": {"agree": 6, "disagree": 0}, "on_each_pair's_order": {"agree": 9, "disagree": 0, "too_close_to_tell": 6}}, "r²SCAN against r²SCAN+rVV10": {"on_each_member's_sign": {"agree": 6, "disagree": 0}, "on_each_pair's_order": {"agree": 9, "disagree": 0, "too_close_to_tell": 6}, "mean_difference": 10.9, "mean_absolute_difference_as_percent_of_the_mean_size": 7.5, "mean_absolute_difference_in_changes_between_members_as_percent_of_their_mean_size": 8.3}, "PBEsol against r²SCAN+rVV10": {"on_each_member's_sign": {"agree": 6, "disagree": 0}, "on_each_pair's_order": {"agree": 9, "disagree": 0, "too_close_to_tell": 6}, "mean_difference": 1.43, "mean_absolute_difference_as_percent_of_the_mean_size": 1.0, "mean_absolute_difference_in_changes_between_members_as_percent_of_their_mean_size": 11.9}, "LDA against r²SCAN+rVV10": {"on_each_member's_sign": {"agree": 6, "disagree": 0}, "on_each_pair's_order": {"agree": 9, "disagree": 0, "too_close_to_tell": 6}, "mean_difference": 0.633, "mean_absolute_difference_as_percent_of_the_mean_size": 0.5, "mean_absolute_difference_in_changes_between_members_as_percent_of_their_mean_size": 23.8}, "HSE06 against r²SCAN+rVV10": {"on_each_member's_sign": {"agree": 6, "disagree": 0}, "on_each_pair's_order": {"agree": 9, "disagree": 0, "too_close_to_tell": 6}, "mean_difference": 27.0, "mean_absolute_difference_as_percent_of_the_mean_size": 18.4, "mean_absolute_difference_in_changes_between_members_as_percent_of_their_mean_size": 25.2}}}, {"quantity": "the barrier on the lowest free path found, in meV per formula unit", "methods_and_checks": ["DFT, from structures that the learned potential PET-MAD proposed. Each semilocal functional has its own relaxations, and any other method is a single point on those of r²SCAN+rVV10. A film is a bulk cell, strained from its own composition's stress-free polar phase. A barrier is its top over the starting state, so it leaves out the larger climb from any lower structure on the way. On a free path the rows of atoms needn't reverse in step, so its barrier depends on the cell's size. The main method is r²SCAN+rVV10. The other methods have only the saddle that is highest in the main one. Barriers have no measured values. The nearest checks against measurements follow, for r²SCAN+rVV10. The steepest slope of a uniform reversal's energy against its polarisation, on the route where it's least, against the coercive fields along c of (111) HfO2 films with Ce, Y or Zr: 7.7 times as large on 5 values (mark 50%). This missed our marks. Films switch by nuclei and moving walls."], "members": [{"member": "Sr", "r²SCAN+rVV10": 47.3, "r²SCAN": 46.9, "PBEsol": 44.2, "LDA": 39.9, "HSE06": 44.0}, {"member": "Mg", "note": "Its rows are in step at its top.", "r²SCAN+rVV10": 45.3, "r²SCAN": 46.1, "PBEsol": 43.1, "LDA": 38.3, "HSE06": 44.3}, {"member": "Ca", "r²SCAN+rVV10": 44.3, "r²SCAN": 44.6, "PBEsol": 42.3, "HSE06": 43.0}, {"member": "Ba", "r²SCAN+rVV10": 49.2, "r²SCAN": 48.3, "LDA": 49.4, "HSE06": 48.6}, {"member": "Be", "r²SCAN+rVV10": 30.1, "r²SCAN": 30.5, "PBEsol": 28.5, "LDA": 25.6, "HSE06": 30.9}, {"member": "Zn", "r²SCAN+rVV10": 39.9, "r²SCAN": 39.2, "PBEsol": 37.2, "LDA": 33.5, "HSE06": 38.0}]}, {"quantity": "the polarisation that reverses by the tetragonal structure, in μC/cm²", "methods_and_checks": ["DFT, from structures that the learned potential PET-MAD proposed. Each semilocal functional has its own relaxations, and any other method is a single point on those of r²SCAN+rVV10. A film is a bulk cell, strained from its own composition's stress-free polar phase. The nearest checks against measurements follow, for r²SCAN+rVV10. The polarisation by the tetragonal route, against spontaneous ones inferred from Y-doped HfO2 films: 12% off on 3 values (mark 20%). This met our marks. That polarisation, against √3 times the remanent one of (111) HfO2 films with Ce, Y or Zr: 2.1 times as large on 5 values (mark 20%); the changes are 46% off; 2 of 2 go the right way. This missed our marks. A remanent value counts only the part of a film that is polar and switches."], "members": [{"member": "Sr", "r²SCAN+rVV10": 48.7, "r²SCAN": 47.1, "PBEsol": 49.4, "LDA": 51.2}, {"member": "Mg", "r²SCAN+rVV10": 49.5, "r²SCAN": 47.8, "PBEsol": 50.1, "LDA": 51.9}, {"member": "Ca", "r²SCAN+rVV10": 48.8, "r²SCAN": 47.3, "PBEsol": 49.6, "LDA": 51.3}, {"member": "Ba", "r²SCAN+rVV10": 47.9, "r²SCAN": 46.2, "PBEsol": 48.8, "LDA": 50.1}, {"member": "Be", "r²SCAN+rVV10": 46.8, "r²SCAN": 44.9, "PBEsol": 47.3}, {"member": "Zn", "r²SCAN+rVV10": 49.2, "r²SCAN": 47.4, "PBEsol": 49.8, "LDA": 51.8}]}, {"quantity": "the polarisation that reverses across the cation planes, in μC/cm²", "methods_and_checks": ["DFT, from structures that the learned potential PET-MAD proposed. Each semilocal functional has its own relaxations, and any other method is a single point on those of r²SCAN+rVV10. A film is a bulk cell, strained from its own composition's stress-free polar phase. The nearest checks against measurements follow, for r²SCAN+rVV10. The polarisation by the tetragonal route, against spontaneous ones inferred from Y-doped HfO2 films: 12% off on 3 values (mark 20%). This met our marks. That polarisation, against √3 times the remanent one of (111) HfO2 films with Ce, Y or Zr: 2.1 times as large on 5 values (mark 20%); the changes are 46% off; 2 of 2 go the right way. This missed our marks. A remanent value counts only the part of a film that is polar and switches."], "members": [{"member": "Sr", "r²SCAN+rVV10": 65.2, "r²SCAN": 66.4, "PBEsol": 65.1, "LDA": 65.1}, {"member": "Mg", "r²SCAN+rVV10": 66.3, "r²SCAN": 67.6, "PBEsol": 66.0, "LDA": 66.0}, {"member": "Ca", "r²SCAN+rVV10": 66.0, "r²SCAN": 67.1, "PBEsol": 65.7, "LDA": 65.8}, {"member": "Ba", "r²SCAN+rVV10": 63.9, "r²SCAN": 65.5, "PBEsol": 64.1, "LDA": 63.8}, {"member": "Be", "r²SCAN+rVV10": 71.3, "r²SCAN": 72.5, "PBEsol": 71.0, "LDA": 70.9}, {"member": "Zn", "r²SCAN+rVV10": 66.6, "r²SCAN": 67.9, "PBEsol": 66.4, "LDA": 66.3}], "agreement": {"margin": 0.3, "all methods": {"on_each_member's_sign": {"agree": 6, "disagree": 0}, "on_each_pair's_order": {"agree": 13, "disagree": 0, "too_close_to_tell": 2}}, "r²SCAN against r²SCAN+rVV10": {"on_each_member's_sign": {"agree": 6, "disagree": 0}, "on_each_pair's_order": {"agree": 13, "disagree": 0, "too_close_to_tell": 2}, "mean_difference": 1.28, "mean_absolute_difference_as_percent_of_the_mean_size": 1.9, "mean_absolute_difference_in_changes_between_members_as_percent_of_their_mean_size": 7.0}, "PBEsol against r²SCAN+rVV10": {"on_each_member's_sign": {"agree": 6, "disagree": 0}, "on_each_pair's_order": {"agree": 13, "disagree": 0, "too_close_to_tell": 2}, "mean_difference": -0.167, "mean_absolute_difference_as_percent_of_the_mean_size": 0.4, "mean_absolute_difference_in_changes_between_members_as_percent_of_their_mean_size": 7.7}, "LDA against r²SCAN+rVV10": {"on_each_member's_sign": {"agree": 6, "disagree": 0}, "on_each_pair's_order": {"agree": 13, "disagree": 0, "too_close_to_tell": 2}, "mean_difference": -0.233, "mean_absolute_difference_as_percent_of_the_mean_size": 0.4, "mean_absolute_difference_in_changes_between_members_as_percent_of_their_mean_size": 5.3}}}]}